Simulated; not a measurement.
{"fragment": "AlH3(N(CH3)3)", "formula": "AlC3H12N", "covered_by": "iPr-dad*, 2 in the cell, or 1.2 a nm²", "abbreviations": {"iPr-dad": "1,4-diisopropyl-1,4-diazabutadiene, C8H16N2"}, "face": "NiAl(110)", "about": "Part of a network of reactions for the thermal atomic layer deposition of NiAl on itself. The slab was cut from the crystal at rev-vdW-DF2's lattice (a = 2.881 Å), and is 6.2 Å thick, with its lowest 50% of atoms held and Al and Ni outermost. In rev-vdW-DF2 it had the lowest surface energy of 8 endings of 5 low-index faces that aren't polar, each in its smallest cell, at chemical potentials midway between those of the film's equilibria with its two neighbouring solids. In rev-vdW-DF2's tests of this slab with Cl, CO and an adatom, a finer k-mesh than the energies' moved an energy of adsorption by up to 0.02 eV (1.2%), a wider cell (where the site was the same) by 0.01 eV (1.1%), and more held layers by 0.04 eV (2.9%), where the percentages are of those energies' mean size.", "method": "Plane-wave PAW DFT in our DFT code. rev-vdW-DF2 made the structures and vibrations, from starts that learned potentials proposed, and r²SCAN+rVV10, optB88-vdW and RPBE are single points on those structures. optB88-vdW is close kin to rev-vdW-DF2, so their agreement shows little. RPBE has no dispersion, so it binds large fragments too weakly, to the slab and to each other. A star marks what is adsorbed. Energies are electronic, with no zero-point energy unless they say so. PET-MAD ran with D3 dispersion. The slab is Al56Ni56, with its lowest 56 atoms held, in a cell of 1.64 nm² by 30 Å, with a dipole correction. Its k-mesh is 2×2 shifted for structures and 3×3 for energies, which are extrapolated from a Gaussian smearing of 0.2 eV. Each energy had a search for lower electronic states. rev-vdW-DF2's also tested for a magnet, and the other methods have spin only where it found one. In a bond or a structure the slab's atoms are marked (s) and the layer's (l), and z is from the slab's highest atom under the layer alone. Atoms count as bonded within 1.22 times the sum of their covalent radii plus 0.1 Å, and hollows of different stacking aren't told apart. Wavenumbers are with the slab held still, so by the reduced mass the stretch of a bond to one of its atoms is too low, by up to about half where that atom is much the lighter. The layer is held still too, so the stretch of a heavy atom's bond to one of its light atoms can be several times too low. The layer's copies are spectators, and whatever the equation names is added to them. Every structure has that same count, which stay whole on the slab but are arranged anew, and its energy is taken against the layer alone, as its own search arranged it, which needn't be the lowest way. What is added can squeeze the spectators into the rest of a small cell, which can cost more than on a wide face at this coverage. Only a metal atom that is added, bare or in a complex, may bond to spectators, and not if one of its ligands is their like. Any other bond to one counts as another species, and so as another step. Whether such a layer would form, or last at a process's temperature, isn't tested here.", "the_layer_alone_in_rev-vdW-DF2": {"copies_by_their_bonds": {"C to 1 Ni; N to 1 Al; N to 1 Al and 1 Ni": 2}}, "known_errors": ["Against 9 binding energies of H, O and small molecules on Ru, Rh and Ir, derived from measurements, the mean absolute error was 0.33 eV (29% of the mean size) in rev-vdW-DF2, 0.49 (43%) in r²SCAN+rVV10, 0.33 (29%) in optB88-vdW and 0.29 (25%) in RPBE. In rev-vdW-DF2, all of them were too strong. RPBE's error is mostly that of NH₃ and two alkanes, which it binds too weakly or not at all. In rev-vdW-DF2, 7 differences between them of over 0.2 eV (0.61 on average) were 25% off, and 100% had the right sign. So rev-vdW-DF2 missed our pass mark (0.2 eV and 25%, with differences under 50% off and 85% right in sign). Trends between faces are barely tested. No measured case had a halogen, a precursor or a large ligand, or was on Mo or a compound.", "In all 26 whole reactions that were checked against tabulated enthalpies (of metal halides, carbonyls and RuO₄), all four methods put the way from the gaseous precursor to the film too far uphill, by a mean 1.6 to 1.9 eV a molecule (47% to 57% of the mean size). Their spread doesn't show this error, and how it's shared among the steps is unknown.", "That check is of clean faces. Among spectators only two values were checked, water's binding among O on Ru and CO's barrier to burning among O on Rh (with 0.44 of a layer, against the measured 0.5), and the mean absolute error was 0.18 eV (20% of the mean size) in rev-vdW-DF2, 0.33 (37%) in r²SCAN+rVV10, 0.18 (21%) in optB88-vdW and 0.27 (30%) in RPBE. These are too few for a pass.", "A lower arrangement may exist. A fragment that is no step's reactant has seldom had such a start.", "Of 161 random states and tops on covered faces, a search twice as long from another seed found one lower by over 0.1 eV for 29 (18%), by 1.12 eV at most, and only a higher one for 25. It found one for 1 of the 2 that had none.", "In 14 random cases with no spin in the narrower cells, VASP's r²SCAN+rVV10 gave the saddles' heights over their two ends within 0.008 eV of this program's on average (1.0% of their mean size), and 0.04 eV at worst."], "search": "The learned potential PET-MAD relaxed 56 starts, and then 32 changes to the lowest. The starts brought the free molecule down onto the layer or into a hole in it, or took its poses from the clean face, so a lower form may lie behind a barrier. One more lay on top of the layer, with its bonds held until DFT took over. Another learned potential relaxed the lowest again. DFT relaxed 5 of the proposed structures.", "reaction": "AlH3(N(CH3)3)(g) → AlH3(N(CH3)3)*", "its_energy_eV": {"covered": {"rev-vdW-DF2": -1.78, "r²SCAN+rVV10": -2.25, "optB88-vdW": -1.72, "RPBE": -0.12, "range": "2.13 eV, 145% of their mean size (0.53 eV without RPBE)", "signs": "agree"}, "clean": {"rev-vdW-DF2": -1.94, "r²SCAN+rVV10": -2.34, "optB88-vdW": -1.83, "RPBE": -1.05}}, "rise_from_the_clean_face_eV": {"rev-vdW-DF2": 0.16, "r²SCAN+rVV10": 0.09, "optB88-vdW": 0.11, "RPBE": 0.93, "range": "0.84 eV, 260% of their mean size (0.07 eV without RPBE)", "signs": "agree"}, "entrance": "PET-MAD pressed the molecule through the layer onto the slab and lifted it off in several ways, and DFT relaxed only the highest point of the lowest one or two, with the height of its centre held and springs that keep its bonds from stretching far, which can raise it. A point whose layer then moved by over 0.8 Å is passed over, so the easiest way in may be lower. It lay 5.8 Å from the slab, and at -0.24 eV against the free molecule in rev-vdW-DF2. So no clear barrier over the gas was seen, but the potential may hide one further in. The layer moved by up to 0.6 Å in that relaxation, so a point further in may lie higher.", "in_rev-vdW-DF2": {"bonded": "Al to 2 Al and 2 Ni; H to 1 Ni (×2)", "bonded_on_the_clean_face": "Al to 2 Al and 2 Ni; H to 1 Ni (×2)", "bonds_to_the_slab_Å": {"Al1–Ni(s)": [2.41, 2.43], "Al1–Al(s)": [2.88, 3.05], "H15–Ni(s)": [1.56], "H16–Ni(s)": [1.56]}, "own_bonds_Å": {"Al1–N6": 2.12, "C2–N6": 1.49, "N6–C7": 1.49, "N6–C11": 1.49, "Al1–H15": 1.85, "Al1–H16": 1.85, "Al1–H17": 1.61}, "bader_charge_e": 0.37, "bader_charges_e": {"Al1": 2.11, "C2": 0.28, "N6": -1.11, "C7": 0.27, "C11": 0.3}, "work_function_eV": {"the_layer_alone": 3.62, "with_it": 3.07}, "wavenumbers_cm-1": "59 74 91 127 158 182 245 270 273 318 329 333 348 370 412 423 497 536 737 806 891 917 976 979 1033 1083 1086 1210 1221 1225 1390 1392 1421 1425 1429 1432 1447 1451 1457 1595 1597 1763 2907 2915 2926 2978 2989 3019 3027 3038 3054", "to_the_nearest_spectators_Å": ["H17–H(l) 2.03", "H9–H(l) 2.22"], "structure_Å": "Al1 0.00 0.00 1.84; C2 2.38 -0.92 3.41; H3 2.80 -1.33 2.48; H4 2.61 0.15 3.45; H5 2.82 -1.43 4.28; N6 0.90 -1.11 3.41; C7 0.60 -2.56 3.33; H8 1.07 -3.10 4.17; H9 -0.49 -2.71 3.36; H10 0.98 -2.97 2.38; C11 0.36 -0.60 4.70; H12 0.81 -1.16 5.53; H13 -0.73 -0.72 4.71; H14 0.59 0.47 4.80; H15 -1.27 -1.28 1.43; H16 1.51 0.96 1.41; H17 -0.75 1.02 2.84; Al(s) -1.13 1.50 -0.35; Al(s) 1.29 -1.78 -0.27; Ni(s) 1.27 0.70 -0.11; Ni(s) -1.09 -0.95 -0.09; H(l) -1.53 2.73 2.08; H(l) -2.64 -2.61 2.82"}, "notes": ["Some of the clean face's values are from a cell of another width."], "run_times": ["a search for a fragment's layers with the learned potential PET-MAD (268 atoms): 5,467 s on 16 vCPUs (AMD EPYC).", "anneals by molecular dynamics, and relaxations with a learned potential, and not DFT (164 atoms): 91 s on one shared H100.", "relaxations with a learned potential, and not DFT, 2 runs (164 to 181 atoms): 1 to 2 s each on one shared H100.", "rev-vdW-DF2 relaxation of a slab in our DFT code, 9 runs (164 to 181 atoms): 370 to 681 s each on 16 vCPUs (AMD EPYC, Intel Xeon).", "rev-vdW-DF2 single point on a slab in our DFT code, with a search for lower electronic states, 5 runs (164 to 181 atoms): 77 to 2,155 s each on 16 vCPUs (AMD EPYC, Intel Xeon).", "a search for a fragment's poses with the learned potential PET-MAD (129 atoms): 1,494 s on 16 vCPUs (Intel Xeon).", "a search for a fragment's poses among spectators with the learned potential PET-MAD (181 atoms): 1,877 s on 16 vCPUs (Intel Xeon).", "r²SCAN+rVV10 single point on a slab in our DFT code, with a search for lower electronic states, 3 runs (164 to 181 atoms): 352 to 704 s each on 16 vCPUs (AMD EPYC, Intel Xeon).", "optB88-vdW single point on a slab in our DFT code, with a search for lower electronic states, 3 runs (164 to 181 atoms): 112 to 425 s each on 16 vCPUs (AMD EPYC, Intel Xeon).", "RPBE single point on a slab in our DFT code, with a search for lower electronic states, 3 runs (164 to 181 atoms): 112 to 300 s each on 16 vCPUs (AMD EPYC, Intel Xeon).", "rev-vdW-DF2 force constants of an adsorbate by finite differences in our DFT code, 3 runs (181 atoms): 1,204 to 2,923 s each on 16 vCPUs (AMD EPYC, Intel Xeon).", "rev-vdW-DF2 relaxation with a molecule's height held in our DFT code, with the learned potential PET-MAD choosing the steps, 2 runs (181 atoms): 402 to 675 s each on 16 vCPUs (AMD EPYC, Intel Xeon)."]}